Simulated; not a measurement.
{"formula": "HfZrRh", "space_group": "Cmcm", "property": "plasma frequency and Fermi velocity", "method": {"name": "r²SCAN", "program": "The DFT code and BoltzTraP2 26.3.1", "known_error": "In our tests on 28 metals, its plasma frequencies missed the measured ones by 13% in the median and were mostly too high, most of all in the magnets Fe and FeSn, at 1.7 and 2.6 times the measured."}, "notes": ["BoltzTraP2 interpolated the bands from 754 irreducible k-points. The sums over the Fermi surface are at 300 K, without spin–orbit coupling. The plasma frequency is Drude's, unscreened. All electrons are taken to have one mean free path λ, which isn't calculated. Correlations that make electrons heavier are left out."], "caution": "The crystal's structure or ground state is in some doubt; see the notes after the results.", "values": {"plasma_frequency_eV": 3.88, "rms_fermi_velocity_1e5_m_per_s": 4.0, "resistivity_times_mean_free_path_1e-16_ohm_m2": 14.2, "lowest_plasma_frequency_eV": 3.3, "highest_plasma_frequency_eV": 4.44, "resistivity_times_mean_free_path_along_best_axis_1e-16_ohm_m2": 11.6, "resistivity_times_mean_free_path_along_worst_axis_1e-16_ohm_m2": 18.5}, "structure": {"cell": {"a": 4.626, "b": 10.587, "c": 4.633}, "sites": [["Hf", "4c", 0, 0.0963, 0.25], ["Zr", "4c", 0, 0.406, 0.25], ["Rh", "4c", 0, 0.7484, 0.25]], "relaxed_in": "r²SCAN", "starting_structure": "a calculated one from the Alexandria database"}, "ground_state": {"method": "r²SCAN", "program": "dft", "energy_above_hull_meV_per_atom": 15, "magnetic_order": "none"}, "notes_on_the_results": {"notes": ["The plasma frequency is 4.44 eV along c, 3.82 along a and 3.30 along b, with a root mean square of 3.88. On their own k-mesh, these sums have 0.68 states per eV and atom at the Fermi level.", "The resistivity times λ is 11.6 × 10⁻¹⁶ Ω m² along c, 14.1 along a and 18.5 along b, with a harmonic mean of 14.2.", "The remaining notes are on the crystal's structure and ground state.", "Another structure of this formula, one built by analogy with a form of HfZrIr, in space group Pnma, lies 10 meV per atom below the crystal."]}, "run_times": {"this_property": ["r²SCAN single point with band energies (6 atoms, 420 k-points, bands at 117 k-points): 13 s on 4 vCPUs (AMD EPYC).", "r²SCAN single point with band energies, 4 runs (6 atoms, 420 k-points): from 7 s (bands at 320 k-points) to 11 s (bands at 754 k-points) on 16 vCPUs (AMD EPYC), summing to 37 s.", "BoltzTraP2, band interpolation and Boltzmann transport, 3 runs (6 atoms, 5 bands): from 5 s (754 irreducible k-points) to 7 s (320 irreducible k-points) on 4 vCPUs (AMD EPYC), summing to 18 s.", "Together these used 12 vCPU-minutes."]}}